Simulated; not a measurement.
{"formula": "Zr3Fe8Co", "space_group": "R3m", "property": "Bader charges", "method": {"name": "r²SCAN, with Bader's analysis of the density", "program": "our DFT code", "known_error": "In our tests on over 100 crystals, our DFT code's and VASP's mean charges of an element differed by 0.01 e in the median, and by about 0.3 e at most, in perchlorates, where our DFT code's match a calculation with all the electrons."}, "notes": ["Sites are numbered by element in the order of the structure's list, and are given only where an element's atoms differ by 0.05 e or more.", "A Bader charge is not an oxidation state: in a salt it's usually smaller, and in an alloy it also counts how the atoms share the space.", "Our own script averages the atoms' charges, and gives any maximum of the density on a bond between two like atoms of a non-metal or metalloid to those atoms.", "Electrons between the atoms, as in an electride, count as an atom's unless the density has a maximum there.", "The remaining notes are on the crystal's structure and ground state.", "r²SCAN puts the magnetic metals Cr, Fe and Co too low in energy beside many of their compounds, so one that has been made can seem unstable, most of all where that element is among its competing phases.", "r²SCAN can give a metal moments that are too large, or that the real one lacks, and can choose the wrong order."], "structure": {"cell": {"a": 4.93, "c": 24.185}, "sites": [["Zr", "3a", 0, 0, 0], ["Zr", "3a", 0, 0, 0.1288], ["Zr", "3a", 0, 0, 0.511], ["Fe", "3a", 0, 0, 0.3161], ["Fe", "3a", 0, 0, 0.8165], ["Fe", "9b", 0.1672, 0.8328, 0.3987], ["Fe", "9b", 0.1671, 0.8329, 0.9007], ["Co", "3a", 0, 0, 0.6314]], "relaxed_in": "r²SCAN", "starting_structure": "a calculated one from the Alexandria database"}, "values": {"mean_charges_e": {"Zr": 1.41, "Fe": -0.5, "Co": -0.25}, "charges_of_unlike_sites_e": {"Zr1": 1.47, "Zr2": 1.35, "Zr3": 1.4, "Fe1": -0.32, "Fe2": -0.62, "Fe3": -0.53, "Fe4": -0.48}, "mean_basin_volumes_Å3": {"Zr": 14.0, "Fe": 14.1, "Co": 15.1}}, "ground_state": {"method": "r²SCAN", "program": "our DFT code", "energy_above_hull_meV_per_atom": 80, "magnetic_order": "ferrimagnetic"}, "run_times": {"this_property": ["Our DFT code, r²SCAN single point with Bader charges (12 atoms, 500 k-points, spin-polarised): 64 s on 16 vCPUs (Intel Xeon)."]}}